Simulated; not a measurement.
{"formula": "NaYTe4O10", "space_group": "P4_2/nbc", "property": "relaxed structure and ground state", "method": {"name": "PBE", "program": "dft", "in_general": "The crystal is relaxed with density functional theory in a plane-wave PAW code, using PBE, a GGA functional, with spin. DFT starts from a learned potential's guess (PET-MAD or PET-OMat) where that lies near the starting structure, and from the starting structure too where the guess goes far. A few collinear magnetic orders are tried wherever a moment survives, and the relaxation keeps the starting symmetry unless such an order lowers it. All this is at 0 K, for perfectly ordered crystals, without zero-point energy, spin–orbit coupling, a Hubbard U or long-range dispersion forces."}, "values": {"volume_Å3_per_atom": 17.72, "density_g_per_cm3": 4.58, "formation_energy_eV_per_atom": -1.553, "band_gap_eV": 3.1, "least_direct_gap_eV": 3.1, "magnetic_order": "none"}, "structure": {"origin_choice": 2, "cell": {"a": 9.121, "c": 13.632}, "sites": [["Na", "4c", 0.25, 0.25, 0.25], ["Y", "4a", 0.25, 0.25, 0], ["Te", "16k", 0.031, 0.5563, 0.1196], ["O", "8j", 0.5448, 0.5448, 0.25], ["O", "16k", 0.0276, 0.1261, 0.9479], ["O", "16k", 0.0944, 0.172, 0.3736]], "relaxed_in": "PBE", "starting_structure": "a measured one from the Crystallography Open Database", "before_relaxation": {"space_group": "P4_2/nbc", "origin_choice": 2, "cell": {"a": 8.934, "c": 13.485}, "sites": [["Na", "4c", 0.25, 0.25, 0.25], ["Y", "4a", 0.25, 0.25, 0], ["Te", "16k", 0.0348, 0.5557, 0.1218], ["O", "8j", 0.5466, 0.5466, 0.25], ["O", "16k", 0.03, 0.1254, 0.9464], ["O", "16k", 0.0924, 0.1694, 0.3716]]}}, "measured": ["Measured at 298 K: a = 8.934 Å and c = 13.485 Å (Kim et al., Inorganic Chemistry, 2014; COD 4341953). The relaxed volume is 5.4% larger. In the measured cell, the relaxed fractional coordinates put every atom within 0.05 Å of its measured place."], "notes_on_the_results": {"notes": ["Relaxed NaYTe₄O₁₀: space group P4_2/nbc, 64 atoms in the primitive cell, 17.72 Å³ per atom, 4.58 g/cm³", "Neighbours: Na has 6 O (4 at 2.32 and 2 at 2.65 Å). Y has 8 O (4 at 2.34 and 4 at 2.43 Å). Te has 4 O (3 at 1.89 to 2.01 and 1 at 2.48 Å) [TeO₃ trigonal pyramid]. O1 has 2 Te at 2.01 Å (137° apart) and 1 Na at 2.65 Å. O2 has 2 Te at 1.90 and 2.48 Å and 1 Y at 2.43 Å. O3 has 1 Te at 1.89 Å, 1 Na at 2.32 Å and 1 Y at 2.34 Å. The shortest Na–Y distance is 3.41 Å.", "Formation energy: −1.553 eV per atom, from bcc Na (space group Im-3m), hcp Y (space group P6_3/mmc), trigonal Te (space group P3_121) and O₂ molecules.", "Magnetism: no moments survive from a start with parallel spins.", "Band gap (PBE): 3.10 eV, direct, at Γ. The valence bands are as high at a point near k = (0, 0, 0.22), to within 0.01 eV. Here k is in the reciprocal axes of the conventional cell."]}, "run_times": {"this_calculation": ["The learned potential PET-MAD, first guess at the structure, which DFT may not use (64 atoms): 19 s on 4 vCPUs (AMD EPYC).", "PBE single point (64 atoms, 8 k-points, spin-polarised): 71 s on 4 vCPUs (AMD EPYC).", "PBE single point (64 atoms, 36 k-points): 16 s on 16 vCPUs (Intel Xeon).", "PBE relaxation (64 atoms, 8 k-points, 7 steps): 21 s on 16 vCPUs (Intel Xeon).", "PBE single point with band energies, 2 runs (64 atoms, 8 k-points): 21 s (bands at 14 k-points) and 36 s (bands at 46 k-points) on 16 vCPUs (AMD EPYC).", "Together these used 31 vCPU-minutes."]}}